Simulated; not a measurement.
{"formula": "Ba2CrHfO6", "space_group": "I4/mmm", "property": "electric field gradients and quadrupole couplings", "method": {"name": "r²SCAN+U (U = 1 eV on Cr)", "program": "dft", "known_error": "In our tests on 74 crystals, none a known magnet or with a U, 83 quadrupole couplings lay typically 10% from the measured ones, but small ones can be far off, and in four salts with nearly degenerate d orbitals Fe's Mössbauer splittings were mostly 1.6 to 3 times too large."}, "notes": ["The gradients are for atoms at rest. Vzz is the tensor's principal value of largest size. A coupling is the size of eQVzz/h, for the isotope's tabulated quadrupole moment Q (Stone, IAEA, INDC(NDS)-0833, 2021). A site's number counts its element's sites in the structure's order.", "Spin–orbit coupling is left out, which can move the gradients at and beside Hf. In our tests it moved some heavy elements' by next to nothing, and Bi's in Bi₂Se₃ by over half.", "The gradients are those of the magnetic state, whose order, uneven filling of the orbitals or slight distortion can give a site a gradient or an asymmetry that the structure's symmetry forbids. Where it makes a site's atoms differ, the largest is given. An NQR line leaves out the hyperfine field of that order, which would split it.", "The remaining notes are on the crystal's structure and ground state.", "r²SCAN+U can choose the wrong magnetic order, or give one to a crystal that really has none.", "With a U, an order of the d orbitals can distort a crystal far more than it really does."], "caution": "Some of these results are doubtful; see the notes after them.", "values": {"sites": {"Ba": {"Vzz_1e21_V_per_m2": 3.38, "asymmetry": 0.0, "isotope": "137Ba", "quadrupole_coupling_size_MHz": 19.3, "highest_NQR_line_MHz": 9.65}, "Cr": {"Vzz_1e21_V_per_m2": -7.98, "asymmetry": 0.0, "isotope": "53Cr", "quadrupole_coupling_size_MHz": 28.9, "highest_NQR_line_MHz": 14.5}, "Hf": {"Vzz_1e21_V_per_m2": -8.64, "asymmetry": 0.0, "isotope": "177Hf", "quadrupole_coupling_size_MHz": 704, "highest_NQR_line_MHz": 151}, "O1": {"Vzz_1e21_V_per_m2": 4.88, "asymmetry": 0.0, "Vzz_axis": "along c (along its bonds to Cr and Hf)", "isotope": "17O", "quadrupole_coupling_size_MHz": 3.02, "highest_NQR_line_MHz": 0.906}, "O2": {"Vzz_1e21_V_per_m2": 4.32, "asymmetry": 0.92, "Vzz_axis": "at right angles to c (along its bonds to Cr and Hf)", "isotope": "17O", "quadrupole_coupling_size_MHz": 2.67, "highest_NQR_line_MHz": 0.716}}}, "structure": {"cell": {"a": 5.681, "c": 8.184}, "sites": [["Ba", "4d", 0, 0.5, 0.25], ["Cr", "2a", 0, 0, 0], ["Hf", "2b", 0, 0, 0.5], ["O", "4e", 0, 0, 0.2463], ["O", "8h", 0.239, 0.239, 0]], "relaxed_in": "r²SCAN+U (U = 1 eV on Cr)", "starting_structure": "a calculated one from the Alexandria database"}, "ground_state": {"method": "r²SCAN+U", "program": "dft", "energy_above_hull_meV_per_atom": 56, "magnetic_order": "antiferromagnetic"}, "notes_on_the_results": {"notes": ["By Löwdin's projections, O1's p orbital along the axis of Vzz holds 1.59 electrons, and the two across it 1.70 each on average; O2's p orbital along the axis of Vzz holds 1.59 electrons, and the two across it 1.68 each on average. These counts move charge from anions to cations, so they compare only between sites with like neighbours, and to about 0.03 electron. In our tests an imbalance of under 0.2 electron followed the gradient poorly.", "Where the asymmetry is near 1, Vzz's sign and axis say little.", "The remaining notes are on the crystal's structure and ground state.", "The crystal's relaxation began in space group Fm-3m with 10 atoms in the primitive cell, and didn't keep that symmetry.", "Against the structure on which the magnetic orders were first compared, the lowest one's relaxation strains the crystal by up to 1.3%.", "The electrons with a U may settle in several states, and this is the lowest that a search found in this cell.", "In our tests on oxides of tetravalent or pentavalent Cr, so narrow a gap in r²SCAN with a U was typically a quarter of HSE06's. So it may be several times too narrow, though the only one that we could set against measurement was too wide."]}, "run_times": {"this_property": ["r²SCAN+U single point with electric field gradients (20 atoms, 200 k-points, spin-polarised): 45 s on 16 vCPUs (AMD EPYC).", "r²SCAN+U single point (20 atoms, 200 k-points, spin-polarised): 54 s on 16 vCPUs (AMD EPYC).", "Together these used 26 vCPU-minutes."]}}